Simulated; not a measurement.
{"formula": "Ba2MgBiSb", "space_group": "Cmc2_1", "property": "point defect", "of": {"defect": "interstitial H"}, "method": {"name": "HSE06 supercell at one k-point, with the atoms held where r²SCAN+rVV10 left them after a search in PBEsol, and corrected for its size", "program": "VASP 6.6.1, with our DFT code for the band gap and the permittivities, and pydefect 0.10.1 for the correction", "known_error": "Hydrogen's levels were 0.09 eV from measured ones on average in eight semiconductors."}, "notes": ["Charges from +1 to −1 were calculated, in a supercell of 50 atoms whose images lie 12.8 Å apart. There, at one mean-value k-point, away from Γ, VASP relaxed eleven defect structures with PBEsol, and then, with r²SCAN+rVV10, the best at each charge that the defect held. A relaxation stops, often at its first step in the second functional, once it is predicted to gain under 4 meV more in the first or 8 meV in the second, and that gain is counted. One that runs out of steps may have up to 50 meV left. The size correction (after Kumagai and Oba) uses a static permittivity of 15.3 to 15.9 by axis.", "Only its likeliest places were calculated, so a lower one may have been missed. Only the nearest neighbours are listed, so longer bonds may be left out.", "The remaining notes are on the crystal's structure and ground state.", "The ground state's two gaps alone don't show whether spin–orbit coupling has inverted the bands.", "Without spin–orbit coupling, the gap in r²SCAN+rVV10 of a compound of Pb, Bi or Po can be far wider than the real one, as it is in PbTe and Bi₂Te₃.", "With spin–orbit coupling a gap in r²SCAN+rVV10 is usually too narrow, unless the bands are inverted, so it needn't be nearer the real one than the gap without."], "caution": "Some of these results are doubtful; see the notes after them.", "structure": {"cell": {"a": 4.957, "b": 18.597, "c": 8.423}, "sites": [["Ba", "4a", 0, 0.033, 0], ["Ba", "4a", 0, 0.2022, 0.3171], ["Mg", "4a", 0, 0.4085, 0.145], ["Bi", "4a", 0, 0.1693, 0.7258], ["Sb", "4a", 0, 0.44, 0.7946]], "relaxed_in": "r²SCAN+rVV10", "starting_structure": "a calculated one from the Open Quantum Materials Database"}, "values": {"host_band_gap_eV": 1.19, "stable_charges": [1, -1], "transition_levels": [{"charges": "+1/-1", "above_valence_band_eV": 0.46, "below_conduction_band_eV": 0.73}]}, "ground_state": {"method": "r²SCAN+rVV10", "program": "our DFT code", "energy_above_hull_meV_per_atom": 5, "magnetic_order": "none"}, "notes_on_the_results": {"notes": ["VASP then ran HSE06 on three of the defect's structures and on the perfect cell, with the atoms held. Those are the states that were stable in r²SCAN or might become so, and the hybrid hasn't tested any other charge. The valence-band top is the perfect cell's highest level, moved by r²SCAN's step from its k-point to the true top, and the gap of 1.2 eV is HSE06's by our DFT code. These values leave out spin–orbit coupling, which narrows the ground state's gap by 0.30 eV.", "As the Fermi level rises through the gap, the defect's charge goes from +1 to −1. (+1/−1) lies 0.46 eV above the valence-band top and 0.73 eV below the conduction-band bottom. It takes more than one electron at once (negative U), and there the charge 0 lies 0.44 eV higher by a hydrogen-like estimate.", "Counting from the valence-band top, the study from r²SCAN+rVV10's energies, in the same gap, has (+1/−1) at 0.42 eV.", "At a charge of +1, it has 1 Sb at 1.79 Å. At a charge of −1, it has 1 Mg at 1.93 Å and 2 Ba at 2.73 Å.", "Another form of this crystal is 1 meV per atom lower, so this one may be unstable to a distortion that this supercell can't hold."]}, "run_times": {"this_property": ["Our DFT code, r²SCAN single point, 2 runs (10 atoms): 15 s (24 k-points) and 37 s (144 k-points) on 4 vCPUs (AMD EPYC).", "Our DFT code, r²SCAN single point with band energies, 2 runs (10 atoms, 24 k-points): 18 s (bands at 9 k-points) and 37 s (bands at 47 k-points) on 4 vCPUs (AMD EPYC).", "Our DFT code, HSE06 single point with band energies (10 atoms, 48 k-points, bands at 2 k-points): 1.8 min on 32 vCPUs (AMD EPYC).", "Our DFT code, r²SCAN single point with band energies (10 atoms, 48 k-points, bands at 4 k-points): 18 s on 4 vCPUs (AMD EPYC).", "Our DFT code, r²SCAN DFPT Γ-point phonons, permittivity and Born charges with their ground state (10 atoms, 60 k-points, 225-point k-mesh for the density and further k-points of its own for the field's response): 2.5 min on 16 vCPUs (AMD EPYC).", "pydefect, finite-size charge corrections, 13 runs: 1 to 2 s each on 4 vCPUs (AMD EPYC), summing to 22 s.", "Its runs, timed or not, include those on the perfect crystal, and the semilocal search for the defect's structures."]}}